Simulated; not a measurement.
{"formula": "Cs2UI5Cl", "space_group": "I4mm", "property": "effective masses", "method": {"name": "r²SCAN+U without spin–orbit coupling or phonons, as the bare bands' conductivity masses, averaged over each edge's carriers at 300 K", "program": "The DFT code and BoltzTraP2 26.3.1"}, "notes": ["A carrier's mass is the harmonic mean over directions.", "The distance to the next band is the least at one k-point, among the states within 0.1 eV of the edge.", "The masses are averaged over magnetic domains.", "The moments are held in their order, which a real crystal may have lost at 300 K. Another order, even of nearly the same energy, can halve or double a heavy mass.", "Values are capped at 50 mₑ. A heavier mass is only rough, and the interpolation's noise can make it far too light.", "These masses can depend strongly on the U, and with the same U two codes differed by a quarter in one of our tests. Real carriers in such a crystal may hop as small polarons, which are left out.", "In reality an actinide's 5f bands are much changed by spin–orbit coupling and by correlation, which are left out, so the figures for any edge that is made of them are only a rough guide.", "The remaining notes are on the crystal's structure and ground state.", "The ground state's moments on uranium are the spins alone, without the orbital moments that spin–orbit coupling brings. The real moments on uranium, and their order, may be quite different, or they may vanish.", "In our tests on UO₂, CeO₂ and CeF₃, the gap in r²SCAN+U was about 1 to 3 eV too narrow (against the measured gaps in Chen and Kaltsoyannis, J. Phys. Chem. C 126, 11426, 2022; Lukens et al., Chemical Science, 2023; and Itoh et al., Journal of Luminescence, 2009).", "With spin–orbit coupling a gap in r²SCAN+U is usually too narrow, so it needn't be nearer the real one than the gap without.", "r²SCAN+U can choose the wrong magnetic order, or give one to a crystal that really has none."], "caution": "Some of these results are doubtful; see the notes after them.", "structure": {"cell": {"a": 8.584, "c": 11.525}, "sites": [["Cs", "4b", 0, 0.5, 0], ["U", "2a", 0, 0, 0.2454], ["I", "2a", 0, 0, 0.5054], ["I", "8c", 0.2502, 0.2502, 0.2508], ["Cl", "2a", 0, 0, 0.0218]], "relaxed_in": "r²SCAN+U (U = 1 eV on uranium)", "starting_structure": "a calculated one from the Alexandria database"}, "values": {"electron_mass_mₑ": "over 50", "electron_masses_by_direction_mₑ": {"in the ab plane": "over 50", "along c": "over 50"}, "electron_density_of_states_mass_mₑ": 20, "effective_density_of_conduction_states_at_300_K_per_cm3": 2.2e+21, "distance_to_the_next_conduction_band_of_its_spin_eV": 0.3, "hole_mass_mₑ": 7.6, "hole_masses_by_direction_mₑ": {"in the ab plane": 5.3, "along c": "over 50"}, "hole_density_of_states_mass_mₑ": 7.4, "effective_density_of_valence_states_at_300_K_per_cm3": 5e+20, "distance_to_the_next_valence_band_of_its_spin_eV": 0.0}, "ground_state": {"method": "r²SCAN+U", "program": "dft", "energy_above_hull_meV_per_atom": 5, "magnetic_order": "antiferromagnetic", "kind_of_order_is_decided_in_this_method": false}, "notes_on_the_results": {"notes": ["Electrons: 4900 mₑ in the ab plane and 6600 along c, with a harmonic mean of 5300. Their density-of-states mass, with all bands and valleys, is 19.5 mₑ. At the edge's own wavevector, the next band of its spin lies 0.30 eV higher. Among the states within 0.1 eV of the edge, that vertical distance is no smaller.", "Holes: 5.28 mₑ in the ab plane and 61 along c, with a harmonic mean of 7.59. Their density-of-states mass, with all bands and valleys, is 7.40 mₑ. At the edge's own wavevector, the next band of its spin lies 0.11 eV lower. Among the states within 0.1 eV of the edge, that vertical distance falls to zero.", "HSE06 puts a band edge in another valley, so the masses may differ from these.", "The magnetic cell is twice as large as the crystal's primitive cell. That folds the bands, so the next band can be the same one, brought from another wavevector.", "The remaining notes are on the crystal's structure and ground state.", "The magnetic order is undecided, since the lowest states are too close to rank with confidence. The spins lie 8.3 Å or more apart and hardly couple, so they would be paramagnetic at all but the lowest temperatures.", "An order of the f orbitals strains the crystal by up to 0.8%, which is averaged out in the structure that is given."], "on_the_method": {"known_error": "We have no test on magnets or on bands as narrow as its electrons' and holes', whose masses depend strongly on the functional and the U, and whose real carriers often hop as small polarons."}}, "run_times": {"this_property": ["r²SCAN+U single point with band energies, 6 runs (18 atoms, 54 k-points, spin-polarised): from 2.6 min (bands at 18 k-points) to 15 min (bands at 320 k-points) on 16 vCPUs (Intel Xeon), summing to 55 min.", "BoltzTraP2, band interpolation and Boltzmann transport (18 atoms, 22 bands, 337 irreducible k-points): 7 s on 4 vCPUs (Intel Xeon).", "Together these used 15 vCPU-hours."]}}